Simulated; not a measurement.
{"formula": "LaAu5Ga3", "space_group": "Cmcm", "property": "plasma frequency and Fermi velocity", "method": {"name": "r²SCAN", "program": "The DFT code and BoltzTraP2 26.3.1", "known_error": "In our tests on 28 metals, its plasma frequencies missed the measured ones by 13% in the median and were mostly too high, most of all in the magnets Fe and FeSn, at 1.7 and 2.6 times the measured."}, "notes": ["BoltzTraP2 interpolated the bands from 714 irreducible k-points. The sums over the Fermi surface are at 300 K, without spin–orbit coupling. The plasma frequency is Drude's, unscreened. All electrons are taken to have one mean free path λ, which isn't calculated. Correlations that make electrons heavier are left out."], "structure": {"cell": {"a": 3.994, "b": 13.31, "c": 13.697}, "sites": [["La", "4c", 0, 0.1783, 0.25], ["Au", "4a", 0, 0, 0], ["Au", "8f", 0, 0.1979, 0.5983], ["Au", "8f", 0, 0.5073, 0.6507], ["Ga", "4c", 0, 0.9088, 0.25], ["Ga", "8f", 0, 0.3666, 0.5198]], "relaxed_in": "r²SCAN", "starting_structure": "a calculated one from the Alexandria database"}, "values": {"plasma_frequency_eV": 3.97, "rms_fermi_velocity_1e5_m_per_s": 6.25, "resistivity_times_mean_free_path_1e-16_ohm_m2": 20.8, "lowest_plasma_frequency_eV": 3.41, "highest_plasma_frequency_eV": 4.89, "resistivity_times_mean_free_path_along_best_axis_1e-16_ohm_m2": 13.8, "resistivity_times_mean_free_path_along_worst_axis_1e-16_ohm_m2": 28.1}, "ground_state": {"method": "r²SCAN", "program": "dft", "energy_above_hull_meV_per_atom": 50, "magnetic_order": "none"}, "notes_on_the_results": {"notes": ["The plasma frequency is 4.89 eV along a, 3.43 along b and 3.41 along c, with a root mean square of 3.97. On their own k-mesh, these sums have 0.31 states per eV and atom at the Fermi level.", "The resistivity times λ is 13.8 × 10⁻¹⁶ Ω m² along a, 27.6 along b and 28.1 along c, with a harmonic mean of 20.8."]}, "run_times": {"this_property": ["r²SCAN single point with band energies, 7 runs (18 atoms, 180 k-points): from 39 s (bands at 50 k-points) to 2.2 min (bands at 320 k-points) on 16 vCPUs (Intel Xeon), summing to 11 min.", "BoltzTraP2, band interpolation and Boltzmann transport, 4 runs (18 atoms, 8 bands): from 4 s (50 irreducible k-points) to 9 s (714 irreducible k-points) on 4 vCPUs (AMD EPYC), summing to 26 s.", "Together these used 3.0 vCPU-hours."]}}